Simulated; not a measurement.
{"formula": "ScNbO4", "space_group": "Pnc2", "property": "point defect", "of": {"defect": "O vacancy", "site": ["O", "4c", 0.189, 0.2115, 0.2853]}, "method": {"name": "DD-RSH-CAM supercell at one k-point, with the atoms held where r²SCAN left them after a search in PBEsol, and corrected for its size", "program": "VASP 6.6.1, with our DFT code for the band gap and the permittivities, and pydefect 0.10.1 for the correction", "known_error": "Seven anion vacancies' levels were 0.2 eV from measured ones on average."}, "notes": ["VASP then ran DD-RSH-CAM on three of the defect's structures and on the perfect cell, with the atoms held. Those are the states that were stable in r²SCAN or might become so, and the hybrid hasn't tested any other charge. The valence-band top is the perfect cell's highest level, moved by r²SCAN's step from its k-point to the true top, and the gap of 5.9 eV is DD-RSH-CAM's by our DFT code. DD-RSH-CAM's share of exact exchange falls from 100% at short range to 20% at long range, which is the inverse of the crystal's electronic permittivity, and is half way between at 0.3 Å. Where a band edge is made of d levels whose shell isn't full, DD-RSH-CAM's gap can be far too wide: by 1 to 3 eV in the monoxides from MnO to NiO (Liu et al., 2020, J. Phys.: Condens. Matter 32, 015502). In our tests it is 0.7 eV too wide in TiO₂, whose shell is empty, and in LiCoO₂, whose cobalt has no moment, it is 6.5 eV where HSE06 gives 4.2.", "The remaining notes are on the crystal's structure and ground state.", "In a wide-gap oxide of Ti, V, Nb, Ta, Mo or W, the gap in r²SCAN is typically 0 to 15% below the measured edge of absorption, by our tests."], "caution": "Some of these results are doubtful; see the notes after them.", "values": {"host_band_gap_eV": 5.91, "stable_charges": [2, 1, 0], "further_charges_may_be_stable": true, "transition_levels": [{"charges": "+2/+1", "above_valence_band_eV": 3.98, "below_conduction_band_eV": 1.93}, {"charges": "+1/0", "above_valence_band_eV": 4.87, "below_conduction_band_eV": 1.03}]}, "structure": {"cell": {"a": 5.104, "b": 4.813, "c": 5.705}, "sites": [["Sc", "2a", 0, 0, 0], ["Nb", "2b", 0.5, 0, 0.3667], ["O", "4c", 0.189, 0.2115, 0.2853], ["O", "4c", 0.337, 0.7397, 0.5658]], "relaxed_in": "r²SCAN", "starting_structure": "a calculated one from the Alexandria database"}, "ground_state": {"method": "r²SCAN", "program": "our DFT code", "energy_above_hull_meV_per_atom": 14, "magnetic_order": "none"}, "notes_on_the_results": {"notes": ["Charges from +2 to 0 were calculated, in a supercell of 96 atoms whose images lie 11.2 Å apart. There, at one mean-value k-point, away from Γ, VASP relaxed seven defect structures with PBEsol, and then, with r²SCAN, the best at each charge that the defect held. A relaxation stops, often at its first step in the second functional, once it is predicted to gain under 4 meV more in the first or 8 meV in the second, and that gain is counted. One that runs out of steps may have up to 50 meV left. The size correction (after Kumagai and Oba) uses a static permittivity of 18 to 29 by axis. Of two sites it is on the one that is lowest at a charge of +2, by 0.51 eV in PBEsol. Its other charges were started only there, and on another site its levels may differ.", "As the Fermi level rises through the gap, the defect's charge goes from +2 to +1, then 0. (+2/+1) lies 3.98 eV above the valence-band top and 1.93 eV below the conduction-band bottom. (+1/0) lies 4.87 eV above the valence-band top and 1.03 eV below the conduction-band bottom. No negative state was found to be stable in the gap.", "Counting from the valence-band top, the study from r²SCAN's energies, in HSE06's gap of 4.9 eV, has (+2/+1) at 3.45 eV; (+1/0) at 4.08 eV. That puts (+2/+1) 1.47 eV and (+1/0) 0.83 eV below HSE06's conduction-band bottom.", "At a charge of +2, its nearest Nb (at first 1.94 Å away) moves about 0.35 Å outwards, and its 2 nearest Sc (at first 2.09 to 2.15 Å away) move about 0.25 Å outwards. At a charge of +1, with one unpaired electron and 78% of the atoms' spin on one Nb, its nearest Nb (at first 1.94 Å away) moves about 0.2 Å outwards, and its 2 nearest Sc (at first 2.09 to 2.15 Å away) move about 0.2 Å outwards. At a charge of 0, its nearest Nb (at first 1.94 Å away) moves about 0.05 Å outwards, and its 2 nearest Sc (at first 2.09 to 2.15 Å away) move about 0.05 Å outwards.", "At a charge of +2, DD-RSH-CAM leaves a force of 0.7 eV/Å, net of any in the perfect cell, on an atom, so that state might gain up to some tenths of an eV by relaxing.", "No run was made at a negative charge, since the search stops where PBEsol shows no level of the defect's own for more electrons, so such a state isn't ruled out.", "The remaining notes are on the crystal's structure and ground state.", "The crystal lies 14 meV per atom above another structure of this formula, one from the Materials Project in space group P2/c."]}, "run_times": {"this_property": ["Our DFT code, r²SCAN DFPT permittivity and Born charges with their ground state (12 atoms, 72 k-points, further k-points of its own for the field's response): 11 s on 16 vCPUs (AMD EPYC).", "Our DFT code, RPA@r²SCAN dielectric matrix at one q-point with its ground state (12 atoms, 4 k-points, 1,258 empty bands, 150 eV screening cutoff): 29 s on 16 vCPUs (AMD EPYC).", "Our DFT code, DD-RSH-CAM single point (12 atoms, 36 k-points): 24 s on 16 vCPUs (Intel Xeon).", "Our DFT code, DD-RSH-CAM's screened stand-in single point with band energies (12 atoms, 36 k-points, bands at 2 k-points): 29 s on 16 vCPUs (AMD EPYC).", "Our DFT code, r²SCAN single point (12 atoms, 72 k-points): 8 s on 4 vCPUs (AMD EPYC).", "Our DFT code, HSE06 single point with band energies (12 atoms, 36 k-points, bands at 2 k-points): 35 s on 16 vCPUs (AMD EPYC).", "Our DFT code, r²SCAN single point with band energies (12 atoms, 128 k-points, bands at 4 k-points): 10 s on 4 vCPUs (AMD EPYC).", "Our DFT code, r²SCAN DFPT Γ-point phonons, permittivity and Born charges with their ground state (12 atoms, 72 k-points, further k-points of its own for the field's response): 21 s on 16 vCPUs (AMD EPYC).", "pydefect, finite-size charge corrections, 9 runs: 2 to 3 s each on 4 vCPUs, summing to 21 s.", "Its runs, timed or not, include those on the perfect crystal, and the semilocal search for the defect's structures."]}}